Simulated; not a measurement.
{"formula": "HfPd2Pt", "space_group": "Cmcm", "property": "Bader charges", "method": {"name": "r²SCAN, with Bader's analysis of the density", "program": "our DFT code", "known_error": "In our tests on over 100 crystals, our DFT code's and VASP's mean charges of an element differed by 0.01 e in the median, and by about 0.3 e at most, in perchlorates, where our DFT code's match a calculation with all the electrons."}, "notes": ["A Bader charge is not an oxidation state: in a salt it's usually smaller, and in an alloy it also counts how the atoms share the space.", "Our own script averages the atoms' charges, and gives any maximum of the density on a bond between two like atoms of a non-metal or metalloid to those atoms.", "Electrons between the atoms, as in an electride, count as an atom's unless the density has a maximum there.", "The values leave out spin–orbit coupling."], "structure": {"cell": {"a": 5.612, "b": 9.801, "c": 4.626}, "sites": [["Hf", "4c", 0, 0.17, 0.25], ["Pd", "8g", 0.2479, 0.4201, 0.25], ["Pt", "4c", 0, 0.6665, 0.25]], "relaxed_in": "r²SCAN", "starting_structure": "a calculated one from the Alexandria database"}, "values": {"mean_charges_e": {"Hf": 1.91, "Pd": -0.47, "Pt": -0.96}, "mean_basin_volumes_Å3": {"Hf": 12.1, "Pd": 16.2, "Pt": 19.2}}, "ground_state": {"method": "r²SCAN", "program": "our DFT code", "energy_above_hull_meV_per_atom": 16, "magnetic_order": "none"}, "notes_on_the_results": {"notes": ["The remaining notes are on the crystal's structure and ground state.", "The crystal lies 16 meV per atom above another structure of this formula, one from Alexandria in space group P4/mmm."]}, "run_times": {"this_property": ["Our DFT code, r²SCAN single point with Bader charges (8 atoms, 720 k-points): 30 s on 4 vCPUs (AMD EPYC)."]}}